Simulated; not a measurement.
{"series": "Core levels after adsorption of SiH2 on hydroxylated amorphous oxides", "what_changes": "the oxide", "about": "These values are gathered from the members' own records, and the series may have further members that aren't given here. A pair of members is compared in the methods that have both. The methods disagree on it if two put it in opposite orders, each by more than any stated margin, and it's otherwise too close to tell if one is within that margin. Signs are counted likewise. A percentage is null where the mean size is within the margin. Agreement between methods doesn't show that they're right.", "quantities": [{"quantity": "Si 2p3/2 binding energy from the clean face's vacuum level, in eV", "methods_and_checks": ["Plane-wave PAW DFT in VASP 6.6.1, as the difference of total energies with and without a core hole, corrected on a surface for the hole's periodic images. Each functional takes the same structure, which r²SCAN+rVV10 in our DFT code relaxed, mostly from a learned potential's proposal. Each element's binding energies are tied to one measured line, so the functionals' agreement on their size shows little, and it's their changes between members that test them. The runs have a frozen core, and on our test molecules r²SCAN's 2p shifts of Al, Si, P and S were on average 6 to 7% larger than all-electron PySCF's, by up to 0.6 eV, and some metals' were off by as large a share or more. A small shift whose initial- and final-state parts nearly cancel can be off by a larger one. A member with unlike atoms of an element gives the sort that its note names. Unless the quantity names an element, that atom can be of another element from one member to the next, as the one that binds comes first. Outside metals each face has its own zero, its vacuum level, so a change of binding energy between faces includes that of their potentials, and spectra wouldn't show it as it stands. Members can differ in their site and coverage, and their own records have the known errors."], "members": [{"member": "amorphous Al₂O₃ with 7.2 OH per nm²", "note": "2p3/2 of Si in SiH2, bonded to 2 H, and to O of the surface; its sort is unchecked against measurements", "r²SCAN": 105.11, "HSE06": 105.16, "PBEsol": 105.18}, {"member": "amorphous SiO₂ with 4.1 OH per nm²", "note": "2p3/2 of Si in SiH2, bonded to 2 H, and to O of the surface; its sort is unchecked against measurements", "r²SCAN": 106.16, "HSE06": 106.2, "PBEsol": 106.19}, {"member": "amorphous HfO₂ with 6.7 OH per nm²", "note": "2p3/2 of Si in SiH2, bonded to 2 H, and to 2 O and 2 Hf of the surface; its sort is unchecked against measurements", "r²SCAN": 105.09, "HSE06": 105.18, "PBEsol": 105.04}], "agreement": {"margin": 0.1, "all methods": {"on_each_member's_sign": {"agree": 3, "disagree": 0}, "on_each_pair's_order": {"agree": 2, "disagree": 0, "too_close_to_tell": 1}}, "HSE06 against r²SCAN": {"on_each_member's_sign": {"agree": 3, "disagree": 0}, "on_each_pair's_order": {"agree": 2, "disagree": 0, "too_close_to_tell": 1}, "mean_difference": 0.06, "mean_absolute_difference_as_percent_of_the_mean_size": 0.1, "mean_absolute_difference_in_changes_between_members_as_percent_of_their_mean_size": 4.7}, "PBEsol against r²SCAN": {"on_each_member's_sign": {"agree": 3, "disagree": 0}, "on_each_pair's_order": {"agree": 2, "disagree": 0, "too_close_to_tell": 1}, "mean_difference": 0.0167, "mean_absolute_difference_as_percent_of_the_mean_size": 0.0, "mean_absolute_difference_in_changes_between_members_as_percent_of_their_mean_size": 11.2}}}, {"quantity": "shift from free SiH2's Si bonded to 2 H, in eV", "methods_and_checks": ["Plane-wave PAW DFT in VASP 6.6.1, as the difference of total energies with and without a core hole, corrected on a surface for the hole's periodic images. Each functional takes the same structure, which r²SCAN+rVV10 in our DFT code relaxed, mostly from a learned potential's proposal. Each element's binding energies are tied to one measured line, so the functionals' agreement on their size shows little, and it's their changes between members that test them. The runs have a frozen core, and on our test molecules r²SCAN's 2p shifts of Al, Si, P and S were on average 6 to 7% larger than all-electron PySCF's, by up to 0.6 eV, and some metals' were off by as large a share or more. A small shift whose initial- and final-state parts nearly cancel can be off by a larger one. A member with unlike atoms of an element gives the sort that its note names. Unless the quantity names an element, that atom can be of another element from one member to the next, as the one that binds comes first. Outside metals each face has its own zero, its vacuum level, so a change of binding energy between faces includes that of their potentials, and spectra wouldn't show it as it stands. Members can differ in their site and coverage, and their own records have the known errors."], "members": [{"member": "amorphous Al₂O₃ with 7.2 OH per nm²", "note": "2p3/2 of Si in SiH2, bonded to 2 H, and to O of the surface; counted from free SiH2's Si bonded to 2 H; its sort is unchecked against measurements", "r²SCAN": -3.17, "HSE06": -3.14, "PBEsol": -3.24}, {"member": "amorphous SiO₂ with 4.1 OH per nm²", "note": "2p3/2 of Si in SiH2, bonded to 2 H, and to O of the surface; counted from free SiH2's Si bonded to 2 H; its sort is unchecked against measurements", "r²SCAN": -2.13, "HSE06": -2.1, "PBEsol": -2.23}, {"member": "amorphous HfO₂ with 6.7 OH per nm²", "note": "2p3/2 of Si in SiH2, bonded to 2 H, and to 2 O and 2 Hf of the surface; counted from free SiH2's Si bonded to 2 H; its sort is unchecked against measurements", "r²SCAN": -3.19, "HSE06": -3.12, "PBEsol": -3.38}], "agreement": {"margin": 0.1, "all methods": {"on_each_member's_sign": {"agree": 3, "disagree": 0}, "on_each_pair's_order": {"agree": 2, "disagree": 0, "too_close_to_tell": 1}}, "HSE06 against r²SCAN": {"on_each_member's_sign": {"agree": 3, "disagree": 0}, "on_each_pair's_order": {"agree": 2, "disagree": 0, "too_close_to_tell": 1}, "mean_difference": 0.0433, "mean_absolute_difference_as_percent_of_the_mean_size": 1.5, "mean_absolute_difference_in_changes_between_members_as_percent_of_their_mean_size": 3.8}, "PBEsol against r²SCAN": {"on_each_member's_sign": {"agree": 3, "disagree": 0}, "on_each_pair's_order": {"agree": 2, "disagree": 0, "too_close_to_tell": 1}, "mean_difference": -0.12, "mean_absolute_difference_as_percent_of_the_mean_size": 4.2, "mean_absolute_difference_in_changes_between_members_as_percent_of_their_mean_size": 11.3}}}, {"quantity": "shift from the substrate's own line, of a surface atom that the species has changed, in eV", "methods_and_checks": ["Plane-wave PAW DFT in VASP 6.6.1, as the difference of total energies with and without a core hole, corrected on a surface for the hole's periodic images. Each functional takes the same structure, which r²SCAN+rVV10 in our DFT code relaxed, mostly from a learned potential's proposal. Each element's binding energies are tied to one measured line, so the functionals' agreement on their size shows little, and it's their changes between members that test them. The runs have a frozen core, and on our test molecules r²SCAN's 2p shifts of Al, Si, P and S were on average 6 to 7% larger than all-electron PySCF's, by up to 0.6 eV, and some metals' were off by as large a share or more. A small shift whose initial- and final-state parts nearly cancel can be off by a larger one. A member with unlike atoms of an element gives the sort that its note names. Unless the quantity names an element, that atom can be of another element from one member to the next, as the one that binds comes first. Outside metals each face has its own zero, its vacuum level, so a change of binding energy between faces includes that of their potentials, and spectra wouldn't show it as it stands. Members can differ in their site and coverage, and their own records have the known errors."], "members": [{"member": "amorphous Al₂O₃ with 7.2 OH per nm²", "note": "1s of surface O bonded to H and Al, and to Si of the species; its sort is unchecked against measurements", "r²SCAN": 2.41, "HSE06": 2.38, "PBEsol": 2.36}, {"member": "amorphous SiO₂ with 4.1 OH per nm²", "note": "1s of surface O bonded to H and Si, and to Si of the species; its sort is unchecked against measurements", "r²SCAN": 2.08, "HSE06": 2.06, "PBEsol": 2.05}, {"member": "amorphous HfO₂ with 6.7 OH per nm²", "note": "4f7/2 of surface Hf bonded to 7 O, and to Si of the species; its sort is unchecked against measurements", "r²SCAN": -0.57, "HSE06": -0.59, "PBEsol": -0.51}], "agreement": {"margin": 0.1, "all methods": {"on_each_member's_sign": {"agree": 3, "disagree": 0}, "on_each_pair's_order": {"agree": 3, "disagree": 0}}, "HSE06 against r²SCAN": {"on_each_member's_sign": {"agree": 3, "disagree": 0}, "on_each_pair's_order": {"agree": 3, "disagree": 0}, "mean_difference": -0.0233, "mean_absolute_difference_as_percent_of_the_mean_size": 1.4, "mean_absolute_difference_in_changes_between_members_as_percent_of_their_mean_size": 0.3}, "PBEsol against r²SCAN": {"on_each_member's_sign": {"agree": 3, "disagree": 0}, "on_each_pair's_order": {"agree": 3, "disagree": 0}, "mean_difference": -0.00667, "mean_absolute_difference_as_percent_of_the_mean_size": 2.8, "mean_absolute_difference_in_changes_between_members_as_percent_of_their_mean_size": 3.7}}}]}